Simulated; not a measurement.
{"material": "amorphous SiO₂/largely crystalline HfO₂ with an oxide layer of 50% Ge and 50% Pm", "family": "dipole layers between amorphous silica and largely crystalline hafnia", "design": {"dopant": "Pm", "codopant": "Ge", "share": 50}, "added_cations_1e14_per_cm2": {"Ge": 3.63, "Pm": 3.63}, "method": "Learned potentials made this structure. NEP89 quenched the two films, and PET-MAD relaxed them, and then, with every mass set to 25 u, melted the middle of the stack at 5000 K, held it at 3200 K for 4.5 ps, cooled it to 1400 K in 9 ps and then to 100 K, and relaxed it. r²SCAN in our DFT code at 500 eV (PAW, Γ point, dipole correction) then relaxed it for up to 12 steps, towards 0.12 eV/Å. Atoms tagged 0 stayed where the potentials put them, and those tagged 2 moved as one body. The undoped stacks' and crystalline oxides' values were calculated beforehand in our DFT code, with the same PAW files. A threshold shift is the vacuum step of a blank, which is the same stack with a layer of HfO₂, less this stack's. The learned potential is poor for open 4f shells, so it melted La in place of Pm, and only the DFT relaxation tells the two apart. There Pm is trivalent, with its 4f electrons held in the core, so their levels are left out of the gap.", "check_against_measurements": "This method missed its check: for six elements, differences between mean shifts were 0.32 V off, where 0.25 was allowed and predicting no change gives 0.44. That supports a large change's direction, and not its size. The other quantities are unchecked. No measured shift was compared for Ge. No measured shift was compared for Pm.", "limits": "There is no silicon channel, gate metal or fixed charge, and the layer was put at the interface by hand. The potentials have no explicit long-range electrostatics. PET-MAD's energies favour large dipoles more than r²SCAN's do, so it probably exaggerates differences between layers. The slab's free faces can set its gap. The melt's height is fixed by an assumed volume for each oxide, which the added thickness mostly repeats.", "note": "This is one small glass. Its step scatters from glass to glass by 0.6 to 1.2 V, depending on the layer, so only the mean of many is a prediction. A state's shares are as our DFT code divides it among the atoms, and another division would give other shares.", "caution": "Some of these results are doubtful; see the notes after them.", "zero_of_the_shifts": "The blank only adds HfO₂ to HfO₂, which should shift nothing, yet its vacuum step lies 0.26 ± 0.05 V from that of the stack with no layer, for an unknown cause. So the zero of these shifts is unsure by about that much, and those from the blank were mostly more negative than the measured ones. This layer's mean shift is negative from the blank and positive from the stack with no layer, so the calculation doesn't show which way it moves a threshold.", "threshold_shift_of_all_cells_V": {"mean": -0.233, "standard_error": 0.072, "cells": 126, "mean_from_the_stack_with_no_layer": 0.036}, "r2SCAN": {"vacuum_step_hafnia_less_silica_eV": -1.263, "slab_gap_eV": 3.868, "highest_filled_state_shares": {"Si": 0.01, "O": 0.95, "Hf": 0.03, "Ge": 0.0, "Pm": 0.01}, "lowest_empty_state_shares": {"Si": 0.05, "O": 0.62, "Hf": 0.03, "Ge": 0.25, "Pm": 0.04}, "threshold_shift_V": -0.532, "largest_force_left_eV_per_angstrom": 0.104, "dopants": {"Ge": {"effective_coordination_number": 3.94, "oxygen_bond_angstrom": 1.757, "share_of_its_oxygens_on_Si": 0.38, "share_of_its_oxygens_on_Hf": 0.23}, "Pm": {"effective_coordination_number": 4.49, "oxygen_bond_angstrom": 2.32, "share_of_its_oxygens_on_Si": 0.5, "share_of_its_oxygens_on_Hf": 0.38}}, "Si_O_Si_bridges": 42, "oxygens_on_one_Si": 12, "O_O_bonds": 0}, "structure_from_the_learned_potentials": {"cell_angstrom": [10.5, 10.5, 29.0], "elements": "Si O O Si O O Si O O O O O O O O O O O Si Si O Si O O O O Si Si O O Si O O Si Si O Si O Si Si O O O O Si Si O O O O O O O Si Si O O O Si Si Si O O Si O O O Si O O O Si O O O O Hf O O O O Hf O O O O Hf O O O O O O Hf O Hf O O Hf O O O O Hf Hf Hf Hf Hf O Hf Hf Hf Hf O Hf Hf Hf O Hf O O O O Hf O Hf O O O O O O O O O O Hf O O Hf O Hf O O O O Ge Pm O O O Ge O O O O O Ge O Pm O Pm O Pm O Ge", "tags": "0010011010001101100100001001101110110010011110000110110111001001011101011112112111121122221212222122122211212111212211221112211122121222112221121111111111111111111111", "positions_angstrom": [[9.808, 4.388, 5.924], [6.827, 3.411, 7.718], [10.228, 5.88, 12.472], [0.954, 9.727, 6.372], [6.502, 7.398, 5.376], [4.944, 6.802, 9.755], [2.944, 4.478, 9.064], [2.878, 5.903, 8.28], [8.567, 7.943, 9.609], [0.759, 0.532, 5.386], [5.803, 4.938, 5.928], [9.678, 7.114, 7.38], [6.762, 5.183, 13.768], [8.288, 10.024, 13.757], [9.866, 4.404, 7.539], [3.12, 8.416, 9.029], [1.691, 1.658, 11.48], [4.779, 7.23, 7.213], [6.358, 0.833, 6.36], [6.792, 9.771, 13.275], [8.28, 4.0, 5.53], [10.03, 7.358, 5.817], [0.396, 3.266, 5.432], [7.738, 0.859, 7.259], [6.086, 4.562, 10.173], [0.888, 8.255, 5.691], [6.811, 3.658, 6.122], [9.651, 9.1, 10.053], [2.748, 9.786, 11.183], [4.859, 0.7, 7.076], [10.407, 4.424, 9.095], [1.764, 7.278, 11.086], [6.302, 2.836, 12.421], [3.263, 0.778, 7.51], [5.84, 3.398, 9.026], [3.432, 4.757, 10.596], [3.914, 7.117, 8.556], [10.159, 9.804, 7.394], [5.854, 1.568, 11.442], [6.037, 6.415, 6.571], [4.265, 3.652, 8.537], [2.789, 4.904, 13.838], [6.13, 2.031, 9.891], [1.468, 3.858, 9.022], [4.868, 5.516, 10.718], [0.844, 1.93, 6.237], [7.196, 6.24, 7.73], [6.655, 10.052, 5.379], [10.175, 5.834, 5.25], [4.246, 1.37, 11.553], [0.712, 9.144, 9.575], [2.39, 1.992, 6.8], [9.068, 0.053, 9.508], [2.929, 0.866, 10.758], [7.415, 8.677, 5.773], [6.575, 0.177, 11.861], [10.437, 5.941, 9.824], [3.1, 0.969, 9.146], [9.21, 0.554, 7.906], [8.287, 7.394, 8.148], [1.273, 1.62, 13.084], [6.299, 2.237, 5.515], [8.869, 8.301, 5.129], [2.089, 8.627, 10.246], [10.222, 1.77, 7.436], [7.75, 2.97, 14.524], [6.713, 8.07, 13.038], [6.381, 3.542, 13.937], [7.6, 8.695, 7.415], [9.526, 3.554, 10.121], [2.43, 9.941, 7.04], [0.195, 6.777, 11.236], [4.538, 7.076, 14.676], [9.645, 0.192, 20.094], [7.999, 5.468, 18.335], [6.256, 9.034, 23.86], [6.32, 4.21, 18.662], [9.968, 7.926, 19.463], [2.758, 9.037, 23.862], [9.781, 10.304, 16.195], [7.913, 0.289, 18.149], [9.584, 9.497, 18.032], [2.72, 9.548, 16.345], [4.502, 6.632, 21.858], [10.267, 7.633, 16.545], [9.931, 8.308, 11.514], [4.501, 2.634, 23.434], [9.754, 6.596, 23.819], [1.004, 9.356, 22.049], [2.754, 3.782, 23.871], [7.972, 2.985, 18.065], [6.252, 1.341, 23.805], [6.301, 2.77, 20.066], [2.755, 10.471, 22.328], [0.996, 1.386, 21.849], [6.256, 10.472, 22.332], [4.5, 1.381, 21.848], [9.968, 4.631, 16.347], [9.756, 10.476, 22.335], [9.756, 9.039, 23.866], [9.765, 5.479, 20.226], [4.505, 9.354, 22.043], [8.005, 1.385, 21.852], [4.506, 7.888, 23.438], [0.876, 1.43, 19.611], [8.02, 1.588, 19.738], [1.002, 2.634, 23.439], [3.023, 4.226, 18.207], [6.249, 3.782, 23.861], [1.039, 6.739, 19.848], [8.072, 6.932, 19.69], [9.654, 4.118, 18.571], [8.007, 7.888, 23.439], [4.637, 5.519, 18.188], [6.252, 5.222, 22.338], [2.753, 5.223, 22.344], [4.518, 6.887, 19.686], [2.821, 5.468, 20.146], [1.005, 7.89, 23.444], [9.752, 1.343, 23.809], [4.698, 3.051, 18.17], [2.823, 0.293, 20.15], [4.64, 0.327, 18.222], [9.754, 5.226, 22.345], [8.008, 6.634, 21.856], [2.983, 9.588, 18.261], [1.004, 10.275, 18.393], [6.293, 8.004, 20.075], [8.005, 4.108, 22.052], [8.008, 9.357, 22.046], [2.58, 7.952, 19.493], [2.755, 6.595, 23.815], [2.581, 2.732, 19.495], [2.75, 1.34, 23.8], [1.004, 4.109, 22.057], [6.258, 6.592, 23.809], [6.276, 9.462, 18.641], [9.696, 2.771, 20.1], [4.5, 4.105, 22.046], [8.002, 2.636, 23.438], [9.752, 3.785, 23.871], [4.467, 1.662, 19.713], [2.635, 2.048, 13.961], [1.0, 6.637, 21.861], [0.98, 5.403, 18.261], [6.272, 0.243, 20.222], [0.454, 6.044, 16.594], [3.348, 9.858, 14.334], [4.664, 8.296, 18.182], [7.862, 8.277, 18.109], [1.956, 7.846, 13.915], [2.82, 6.514, 14.559], [6.222, 5.5, 20.219], [5.004, 3.346, 14.748], [4.866, 6.037, 12.207], [0.256, 2.46, 17.891], [2.643, 3.521, 16.375], [5.797, 6.67, 13.504], [5.586, 10.152, 14.244], [9.07, 3.92, 12.278], [1.057, 0.108, 13.587], [10.145, 8.88, 14.35], [0.023, 2.566, 13.46], [9.454, 2.061, 15.881], [2.174, 6.202, 16.17], [3.244, 3.486, 14.77]]}, "structure_after_r2SCAN": {"cell_angstrom": [10.5, 10.5, 29.0], "elements": "Si O O Si O O Si O O O O O O O O O O O Si Si O Si O O O O Si Si O O Si O O Si Si O Si O Si Si O O O O Si Si O O O O O O O Si Si O O O Si Si Si O O Si O O O Si O O O Si O O O O Hf O O O O Hf O O O O Hf O O O O O O Hf O Hf O O Hf O O O O Hf Hf Hf Hf Hf O Hf Hf Hf Hf O Hf Hf Hf O Hf O O O O Hf O Hf O O O O O O O O O O Hf O O Hf O Hf O O O O Ge Pm O O O Ge O O O O O Ge O Pm O Pm O Pm O Ge", "tags": "0010011010001101100100001001101110110010011110000110110111001001011101011112112111121122221212222122122211212111212211221112211122121222112221121111111111111111111111", "positions_angstrom": [[9.808, 4.388, 5.924], [6.827, 3.411, 7.718], [10.447, 5.891, 12.468], [0.954, 9.727, 6.372], [6.502, 7.398, 5.376], [4.936, 6.813, 9.755], [2.952, 4.482, 9.072], [2.878, 5.903, 8.28], [8.595, 7.954, 9.602], [0.759, 0.532, 5.386], [5.803, 4.938, 5.928], [9.678, 7.114, 7.38], [7.113, 5.139, 13.492], [8.603, 9.943, 13.586], [9.866, 4.404, 7.539], [3.143, 8.444, 8.958], [1.908, 1.714, 11.423], [4.779, 7.23, 7.213], [6.358, 0.833, 6.36], [7.106, 9.715, 13.1], [8.28, 4.0, 5.53], [10.03, 7.358, 5.817], [0.396, 3.266, 5.432], [7.738, 0.859, 7.259], [6.101, 4.551, 10.13], [0.888, 8.255, 5.691], [6.811, 3.658, 6.122], [9.69, 9.103, 10.034], [2.828, 9.757, 11.137], [4.859, 0.7, 7.076], [10.418, 4.416, 9.102], [1.836, 7.266, 10.971], [6.432, 2.766, 12.295], [3.263, 0.778, 7.51], [5.841, 3.385, 9.01], [3.456, 4.772, 10.6], [3.914, 7.117, 8.556], [10.159, 9.804, 7.394], [6.04, 1.48, 11.346], [6.037, 6.415, 6.571], [4.265, 3.652, 8.537], [3.086, 4.868, 13.628], [6.154, 1.99, 9.798], [1.48, 3.856, 9.012], [4.908, 5.507, 10.693], [0.844, 1.93, 6.237], [7.196, 6.24, 7.73], [6.655, 10.052, 5.379], [10.175, 5.834, 5.25], [4.451, 1.157, 11.534], [0.751, 9.204, 9.559], [2.39, 1.992, 6.8], [9.092, 0.058, 9.507], [3.084, 0.827, 10.73], [7.415, 8.677, 5.773], [6.878, 0.141, 11.697], [10.46, 5.951, 9.784], [3.176, 0.97, 9.13], [9.21, 0.554, 7.906], [8.287, 7.394, 8.148], [1.575, 1.604, 13.04], [6.299, 2.237, 5.515], [8.869, 8.301, 5.129], [2.129, 8.643, 10.184], [10.222, 1.77, 7.436], [8.053, 2.95, 14.27], [7.012, 8.031, 12.787], [6.658, 3.525, 13.74], [7.6, 8.695, 7.415], [9.6, 3.574, 10.198], [2.43, 9.941, 7.04], [0.284, 6.767, 11.18], [4.938, 7.01, 14.577], [9.971, 0.229, 19.704], [8.344, 5.508, 17.949], [6.607, 9.083, 23.471], [6.656, 4.259, 18.277], [10.322, 7.961, 19.092], [3.108, 9.086, 23.473], [10.176, 10.294, 15.888], [8.277, 0.372, 17.726], [9.939, 9.556, 17.727], [3.049, 9.581, 15.988], [4.853, 6.68, 21.468], [10.616, 7.579, 16.123], [10.023, 8.287, 11.477], [4.851, 2.683, 23.044], [10.105, 6.644, 23.429], [1.355, 9.405, 21.659], [3.105, 3.831, 23.482], [8.307, 3.019, 17.652], [6.602, 1.39, 23.415], [6.663, 2.827, 19.678], [3.105, 10.52, 21.939], [1.347, 1.435, 21.46], [6.607, 10.521, 21.942], [4.851, 1.43, 21.459], [10.296, 4.605, 15.982], [10.106, 10.525, 21.945], [10.107, 9.088, 23.477], [10.102, 5.524, 19.841], [4.856, 9.403, 21.653], [8.355, 1.434, 21.463], [4.857, 7.937, 23.049], [1.231, 1.465, 19.232], [8.361, 1.643, 19.358], [1.352, 2.683, 23.049], [3.359, 4.295, 17.907], [6.6, 3.831, 23.472], [1.382, 6.777, 19.465], [8.415, 6.964, 19.309], [9.987, 4.157, 18.191], [8.358, 7.937, 23.05], [4.989, 5.573, 17.813], [6.603, 5.271, 21.948], [3.104, 5.272, 21.955], [4.872, 6.944, 19.297], [3.167, 5.513, 19.771], [1.356, 7.939, 23.054], [10.103, 1.392, 23.42], [5.021, 3.107, 17.836], [3.19, 0.336, 19.77], [4.998, 0.382, 17.838], [10.105, 5.274, 21.956], [8.358, 6.683, 21.467], [3.343, 9.629, 17.877], [1.367, 10.285, 18.075], [6.644, 8.059, 19.69], [8.356, 4.157, 21.662], [8.359, 9.406, 21.657], [2.928, 7.974, 19.087], [3.105, 6.644, 23.426], [2.899, 2.771, 19.148], [3.101, 1.389, 23.41], [1.354, 4.158, 21.667], [6.608, 6.641, 23.42], [6.63, 9.506, 18.249], [10.028, 2.826, 19.73], [4.85, 4.154, 21.657], [8.353, 2.685, 23.049], [10.102, 3.834, 23.482], [4.811, 1.699, 19.332], [2.994, 1.997, 13.814], [1.351, 6.686, 21.472], [1.293, 5.404, 17.909], [6.636, 0.292, 19.826], [0.809, 5.999, 16.207], [3.663, 9.81, 13.983], [5.028, 8.345, 17.805], [8.228, 8.329, 17.751], [2.384, 7.842, 13.651], [3.222, 6.497, 14.319], [6.583, 5.556, 19.828], [5.334, 3.428, 14.649], [5.034, 6.039, 12.168], [0.52, 2.413, 17.522], [2.894, 3.504, 16.147], [6.145, 6.645, 13.338], [5.88, 10.086, 14.046], [9.421, 3.92, 12.391], [1.412, 0.061, 13.432], [10.524, 8.901, 14.138], [0.324, 2.508, 13.495], [9.608, 1.967, 15.722], [2.556, 6.201, 15.924], [3.564, 3.474, 14.582]]}, "notes_on_the_results": {"known_limit": "Where our DFT code holds a lanthanide's 4f shell in the core, it uses pslibrary's PAW files with an added f projector. That projector was set by agreement with VASP, so a repeat in VASP isn't wholly independent. "}, "run_times": ["melt and quench of 2 cells with the learned potential PET-MAD, 64 runs (166 atoms): 2,229 to 7,440 s each on 4 vCPUs (AMD EPYC, Intel Xeon).", "r²SCAN relaxation in our DFT code, 127 runs (166 atoms): 146 to 2,264 s each on 16 vCPUs (AMD EPYC, Intel Xeon).", "HSE06 single point in our DFT code, 4 runs (166 atoms): 524 to 1,050 s each on 16 vCPUs (AMD EPYC, Intel Xeon)."]}